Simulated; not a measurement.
{"formula": "Sn2P2Se6", "space_group": "Pc", "property": "infrared spectrum", "method": {"name": "r²SCAN+rVV10, from the harmonic vibrations at Γ and the Born charges, with the response to a field in r²SCAN", "program": "dft", "known_error": "In our tests of r²SCAN on 200 measured infrared and Raman lines of 41 crystals, half of the frequencies were within 1.6% and nine in ten within 7%, soft ones worst, but no intensity was compared with a measurement."}, "notes": ["By symmetry, the optical modes are 28A′ + 29A″, seen in both Raman and infrared spectra.", "Only a few kinds of bond are examined in naming a mode's motion, so it may also stretch others.", "The lines are at their harmonic, transverse frequencies. Stability away from Γ wasn't calculated. Intensities are areas, averaged over directions and for a mole of the formula as it's written. A relative one has the largest as 100. Brackets give the direction of the field that is absorbed. Only the main shares of the kinetic energy are given.", "The values leave out spin–orbit coupling.", "The remaining notes are on the crystal's structure and ground state.", "The gap in r²SCAN+rVV10 is typically 20 to 30% too narrow, by our tests."], "caution": "Some of these results are doubtful; see the notes after them.", "structure": {"cell": {"a": 6.867, "b": 7.735, "c": 11.946, "beta": 124.34}, "sites": [["Sn", "2a", 0, 0.119, 0], ["Sn", "2a", 0.4584, 0.3644, 0.5079], ["P", "2a", 0.0752, 0.3597, 0.6459], ["P", "2a", 0.3231, 0.1463, 0.7748], ["Se", "2a", 0.094, 0.0602, 0.2617], ["Se", "2a", 0.3137, 0.4429, 0.1558], ["Se", "2a", 0.481, 0.0552, 0.6674], ["Se", "2a", 0.5696, 0.2519, 0.9772], ["Se", "2a", 0.8276, 0.2421, 0.4472], ["Se", "2a", 0.9042, 0.4529, 0.7437]], "relaxed_in": "r²SCAN+rVV10", "starting_structure": "a calculated one from the Materials Project"}, "values": {"infrared_active_lines": 57, "strongest_line_cm-1": 428, "its_intensity_km_per_mol": 272, "total_intensity_km_per_mol": 2668, "highest_polar_longitudinal_frequency_cm-1": 470, "lines": [{"frequency_cm-1": 37, "symmetry": "A′ (⊥ b)", "relative_intensity": 6, "raman_active": true, "kinetic_energy": "Sn 79%, Se 19%"}, {"frequency_cm-1": 37, "symmetry": "A″ (∥ b)", "relative_intensity": 3, "raman_active": true, "kinetic_energy": "Sn 74%, Se 24%"}, {"frequency_cm-1": 42, "symmetry": "A′ (⊥ b)", "relative_intensity": 36, "raman_active": true, "kinetic_energy": "Sn 81%, Se 18%"}, {"frequency_cm-1": 47, "symmetry": "A″ (∥ b)", "relative_intensity": 22, "raman_active": true, "kinetic_energy": "Sn 56%, Se 39%"}, {"frequency_cm-1": 49, "symmetry": "A″ (∥ b)", "relative_intensity": 0, "raman_active": true, "kinetic_energy": "Sn 57%, Se 41%"}, {"frequency_cm-1": 52, "symmetry": "A′ (⊥ b)", "relative_intensity": 5, "raman_active": true, "kinetic_energy": "Se 56%, Sn 38%"}, {"frequency_cm-1": 57, "symmetry": "A′ (⊥ b)", "relative_intensity": 2, "raman_active": true, "kinetic_energy": "Sn 51%, Se 46%"}, {"frequency_cm-1": 60, "symmetry": "A″ (∥ b)", "relative_intensity": 21, "raman_active": true, "kinetic_energy": "Se 55%, Sn 38%"}, {"frequency_cm-1": 61, "symmetry": "A′ (⊥ b)", "relative_intensity": 17, "raman_active": true, "kinetic_energy": "Se 69%, Sn 27%", "motion": "stretches Sn–Se"}, {"frequency_cm-1": 61, "symmetry": "A″ (∥ b)", "relative_intensity": 5, "raman_active": true, "kinetic_energy": "Sn 52%, Se 44%"}, {"frequency_cm-1": 65, "symmetry": "A″ (∥ b)", "relative_intensity": 0, "raman_active": true, "kinetic_energy": "Se 79%, Sn 18%"}, {"frequency_cm-1": 70, "symmetry": "A′ (⊥ b)", "relative_intensity": 93, "raman_active": true, "kinetic_energy": "Sn 59%, Se 38%", "motion": "stretches Sn–Se"}, {"frequency_cm-1": 71, "symmetry": "A″ (∥ b)", "relative_intensity": 58, "raman_active": true, "kinetic_energy": "Se 50%, Sn 47%", "motion": "stretches Sn–Se"}, {"frequency_cm-1": 72, "symmetry": "A′ (⊥ b)", "relative_intensity": 6, "raman_active": true, "kinetic_energy": "Se 61%, Sn 35%"}, {"frequency_cm-1": 79, "symmetry": "A′ (⊥ b)", "relative_intensity": 6, "raman_active": true, "kinetic_energy": "Se 82%, Sn 16%", "motion": "bends P₂Se₆ groups"}, {"frequency_cm-1": 79, "symmetry": "A″ (∥ b)", "relative_intensity": 23, "raman_active": true, "kinetic_energy": "Se 54%, Sn 42%"}, {"frequency_cm-1": 82, "symmetry": "A″ (∥ b)", "relative_intensity": 4, "raman_active": true, "kinetic_energy": "Se 70%, Sn 29%", "motion": "bends P₂Se₆ groups"}, {"frequency_cm-1": 86, "symmetry": "A′ (⊥ b)", "relative_intensity": 10, "raman_active": true, "kinetic_energy": "Se 60%, Sn 35%"}, {"frequency_cm-1": 88, "symmetry": "A″ (∥ b)", "relative_intensity": 11, "raman_active": true, "kinetic_energy": "Se 86%", "motion": "turns P₂Se₆ groups"}, {"frequency_cm-1": 91, "symmetry": "A″ (∥ b)", "relative_intensity": 1, "raman_active": true, "kinetic_energy": "Se 72%, Sn 26%", "motion": "stretches Sn–Se"}, {"frequency_cm-1": 91, "symmetry": "A′ (⊥ b)", "relative_intensity": 57, "raman_active": true, "kinetic_energy": "Se 62%, Sn 37%", "motion": "stretches Sn–Se"}, {"frequency_cm-1": 96, "symmetry": "A′ (⊥ b)", "relative_intensity": 25, "raman_active": true, "kinetic_energy": "Se 79%, Sn 18%", "motion": "bends P₂Se₆ groups"}, {"frequency_cm-1": 105, "symmetry": "A″ (∥ b)", "relative_intensity": 0, "raman_active": true, "kinetic_energy": "Se 70%, Sn 22%", "motion": "bends P₂Se₆ groups"}, {"frequency_cm-1": 108, "symmetry": "A′ (⊥ b)", "relative_intensity": 5, "raman_active": true, "kinetic_energy": "Se 90%", "motion": "bends P₂Se₆ groups"}, {"frequency_cm-1": 108, "symmetry": "A″ (∥ b)", "relative_intensity": 0, "raman_active": true, "kinetic_energy": "Se 85%", "motion": "bends P₂Se₆ groups"}, {"frequency_cm-1": 112, "symmetry": "A′ (⊥ b)", "relative_intensity": 4, "raman_active": true, "kinetic_energy": "Se 94%", "motion": "bends P₂Se₆ groups"}, {"frequency_cm-1": 115, "symmetry": "A″ (∥ b)", "relative_intensity": 0, "raman_active": true, "kinetic_energy": "Se 91%", "motion": "bends P₂Se₆ groups"}, {"frequency_cm-1": 115, "symmetry": "A′ (⊥ b)", "relative_intensity": 6, "raman_active": true, "kinetic_energy": "Se 84%", "motion": "bends P₂Se₆ groups"}, {"frequency_cm-1": 118, "symmetry": "A″ (∥ b)", "relative_intensity": 0, "raman_active": true, "kinetic_energy": "Se 74%, Sn 23%", "motion": "bends P₂Se₆ groups"}, {"frequency_cm-1": 121, "symmetry": "A′ (⊥ b)", "relative_intensity": 13, "raman_active": true, "kinetic_energy": "Se 94%", "motion": "bends P₂Se₆ groups"}, {"frequency_cm-1": 128, "symmetry": "A′ (⊥ b)", "relative_intensity": 22, "raman_active": true, "kinetic_energy": "Se 94%", "motion": "bends P₂Se₆ groups"}, {"frequency_cm-1": 130, "symmetry": "A″ (∥ b)", "relative_intensity": 0, "raman_active": true, "kinetic_energy": "Se 85%", "motion": "bends P₂Se₆ groups"}, {"frequency_cm-1": 131, "symmetry": "A′ (⊥ b)", "relative_intensity": 17, "raman_active": true, "kinetic_energy": "Se 86%", "motion": "bends P₂Se₆ groups"}, {"frequency_cm-1": 133, "symmetry": "A″ (∥ b)", "relative_intensity": 4, "raman_active": true, "kinetic_energy": "Se 85%", "motion": "bends P₂Se₆ groups"}, {"frequency_cm-1": 142, "symmetry": "A″ (∥ b)", "relative_intensity": 0, "raman_active": true, "kinetic_energy": "Se 90%", "motion": "bends P₂Se₆ groups"}, {"frequency_cm-1": 150, "symmetry": "A′ (⊥ b)", "relative_intensity": 5, "raman_active": true, "kinetic_energy": "Se 89%", "motion": "bends P₂Se₆ groups"}, {"frequency_cm-1": 152, "symmetry": "A″ (∥ b)", "relative_intensity": 0, "raman_active": true, "kinetic_energy": "Se 89%", "motion": "bends P₂Se₆ groups"}, {"frequency_cm-1": 153, "symmetry": "A′ (⊥ b)", "relative_intensity": 14, "raman_active": true, "kinetic_energy": "Se 87%", "motion": "bends P₂Se₆ groups"}, {"frequency_cm-1": 159, "symmetry": "A″ (∥ b)", "relative_intensity": 4, "raman_active": true, "kinetic_energy": "Se 87%", "motion": "bends P₂Se₆ groups"}, {"frequency_cm-1": 163, "symmetry": "A′ (⊥ b)", "relative_intensity": 1, "raman_active": true, "kinetic_energy": "Se 87%", "motion": "bends P₂Se₆ groups"}, {"frequency_cm-1": 172, "symmetry": "A″ (∥ b)", "relative_intensity": 0, "raman_active": true, "kinetic_energy": "Se 84%", "motion": "bends P₂Se₆ groups"}, {"frequency_cm-1": 176, "symmetry": "A″ (∥ b)", "relative_intensity": 19, "raman_active": true, "kinetic_energy": "Se 76%, P 21%", "motion": "bends P₂Se₆ groups"}, {"frequency_cm-1": 176, "symmetry": "A′ (⊥ b)", "relative_intensity": 12, "raman_active": true, "kinetic_energy": "Se 73%, P 25%", "motion": "bends P₂Se₆ groups"}, {"frequency_cm-1": 218, "symmetry": "A″ (∥ b)", "relative_intensity": 0, "raman_active": true, "kinetic_energy": "Se 97%"}, {"frequency_cm-1": 219, "symmetry": "A′ (⊥ b)", "relative_intensity": 0, "raman_active": true, "kinetic_energy": "Se 97%"}, {"frequency_cm-1": 292, "symmetry": "A′ (⊥ b)", "relative_intensity": 23, "raman_active": true, "kinetic_energy": "P 55%, Se 45%", "motion": "stretches P–Se symmetrically"}, {"frequency_cm-1": 293, "symmetry": "A″ (∥ b)", "relative_intensity": 10, "raman_active": true, "kinetic_energy": "P 58%, Se 41%", "motion": "stretches P–Se symmetrically"}, {"frequency_cm-1": 428, "symmetry": "A′ (⊥ b)", "relative_intensity": 100, "raman_active": true, "kinetic_energy": "P 81%, Se 18%", "motion": "stretches P–Se antisymmetrically"}, {"frequency_cm-1": 434, "symmetry": "A″ (∥ b)", "relative_intensity": 22, "raman_active": true, "kinetic_energy": "P 81%, Se 19%", "motion": "stretches P–Se antisymmetrically"}, {"frequency_cm-1": 439, "symmetry": "A′ (⊥ b)", "relative_intensity": 80, "raman_active": true, "kinetic_energy": "P 84%, Se 15%", "motion": "stretches P–Se antisymmetrically"}, {"frequency_cm-1": 440, "symmetry": "A″ (∥ b)", "relative_intensity": 57, "raman_active": true, "kinetic_energy": "P 83%, Se 16%", "motion": "stretches P–Se antisymmetrically"}, {"frequency_cm-1": 445, "symmetry": "A″ (∥ b)", "relative_intensity": 39, "raman_active": true, "kinetic_energy": "P 83%, Se 17%", "motion": "stretches P–Se antisymmetrically"}, {"frequency_cm-1": 445, "symmetry": "A′ (⊥ b)", "relative_intensity": 12, "raman_active": true, "kinetic_energy": "P 83%, Se 17%", "motion": "stretches P–Se antisymmetrically"}, {"frequency_cm-1": 457, "symmetry": "A′ (⊥ b)", "relative_intensity": 74, "raman_active": true, "kinetic_energy": "P 85%", "motion": "stretches P–Se antisymmetrically"}, {"frequency_cm-1": 462, "symmetry": "A″ (∥ b)", "relative_intensity": 9, "raman_active": true, "kinetic_energy": "P 88%", "motion": "stretches P–Se antisymmetrically"}, {"frequency_cm-1": 466, "symmetry": "A′ (⊥ b)", "relative_intensity": 11, "raman_active": true, "kinetic_energy": "P 96%", "motion": "stretches P–Se"}, {"frequency_cm-1": 470, "symmetry": "A″ (∥ b)", "relative_intensity": 2, "raman_active": true, "kinetic_energy": "P 93%", "motion": "stretches P–Se"}]}, "ground_state": {"method": "r²SCAN+rVV10", "program": "dft", "energy_above_hull_meV_per_atom": 10, "magnetic_order": "none"}, "notes_on_the_results": {"notes": ["The second strongest line, at 70 cm⁻¹, is 93% as strong as the strongest, so a small error could make them change places.", "The Born charges, as means over directions and each element's atoms, are 3.97 for Sn, 1.79 for P and −1.92 for Se. A line's dipole needn't follow from the mean Born charges, since their principal values run from 3.11 to 4.89 for Sn, from 0.42 to 3.35 for P and from −2.94 to −0.68 for Se."]}, "run_times": {"this_property": ["r²SCAN+rVV10 finite-difference Γ-point phonons with their ground state (20 atoms, 36 k-points): 9.1 min on 16 vCPUs (AMD EPYC).", "r²SCAN DFPT permittivity and Born charges with their ground state (20 atoms, 36 k-points, further k-points of its own for the field's response): 2.3 min on 16 vCPUs (Intel Xeon).", "Together these used 3.1 vCPU-hours."]}}